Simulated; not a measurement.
{"material": "BeO with Mg on 33.3% of the cation sites, stress-free", "series": ["Wurtzites with 16 Mg on cation sites, in a cell of 48 formula units, stress-free: the host changes", "BeO with n Mg on cation sites, in a cell of 48 formula units, stress-free: the number n changes"], "method": "Plane-wave PAW DFT in our DFT code, with static nuclei, in a neutral periodic cell of 48 formula units, Be32Mg16O48. Structures were searched with the learned potential PET-MAD, which also proposed the steps, and relaxed on r²SCAN+rVV10's forces at the k-point (¼, ¼, ¼). Values in r²SCAN, PBEsol and LDA are each relaxed again in that functional, on its own lattice, and HSE06's are single points on the r²SCAN+rVV10 structures. Energies, gaps and charges are taken on four k-points that include Γ, after a search for lower electronic states, which also tries spin in the main method, and in the others if the gap is narrow. A gap is between the last filled and the first empty level there, a defect's included. The smooth cutoff is centred at 570 eV, or 510 eV in HSE06. The cell's size and c/a are free, and it keeps its hexagonal or cubic shape. The cations are in one fixed quasi-random arrangement. Coordinations are Hoppe's effective ones, with their weighted bond lengths. Rock salt and zinc blende have a quasi-random arrangement of their own. Two cells' levels are lined up by the mean electrostatic potential at their O atoms. There is no vibrational, surface or interface energy.", "known_errors": ["The checks against measurements give mean differences, for r²SCAN+rVV10 unless another method is named. Our marks were set beforehand. A value's is in brackets, and changes between compositions or stresses have to be within 50% of their size, with 80% going the right way.", "The lattice constant a, against AlScN and GaScN films: 0.8% off on 13 values (mark 1%); the changes are 31% off; 9 of 9 go the right way. This met our marks.", "The ratio c/a, against AlScN, AlBN, GaScN and ZnMgO films: 0.9% off on 20 values (mark 1.5%); the changes are 33% off; 12 of 12 go the right way. This met our marks.", "The HSE06 gap, against AlScN, AlBN, AlYN and ZnMgO films: 12% off on 13 values (mark 10%); the changes are 39% off; 7 of 8 go the right way. This missed our marks.", "The dopant's share past which rock salt is lower than wurtzite, against where it first appears in films: 33% off on 4 values (mark 25%). This missed our marks. It's 49% against 35 to 40% in AlScN, 37% against 58% in ZnMgO, and 19% against 30% in AlCrN.", "Other dopants weren't checked, nor the effects of vacancies or strain.", "VASP's r²SCAN+rVV10 differs by 1% on 7 energies (of 339 meV per formula unit on average).", "In undoped crystals, on 33 energies (of 350 meV per formula unit on average), the differences from the RPA are 3% for r²SCAN+rVV10, 5% for r²SCAN, 9% for PBEsol, 6% for LDA and 4% for HSE06.", "A doped cell's stress-free phases are searched twice, the second time harder. So a lower form may remain.", "Another quasi-random arrangement of the dopants changed 36 energies between phases by 5% on average, and 27 meV per formula unit at most."], "phases": {"wurtzite": {"search": "PET-MAD relaxed 51 starts, of which 48 kept this phase, and r²SCAN+rVV10 refined 3.", "not_found": "In r²SCAN+rVV10 it had 1 of its 24 columns turn over. It ended with a mean buckling of 0.49 Å, 0 columns flat, and its atoms 0.17 Å rms sideways from their sites. That end lies at -39.8 meV per formula unit from the zinc blende phase."}, "rock salt": {"search": "PET-MAD relaxed 27 starts, of which 0 kept this phase, and r²SCAN+rVV10 refined 2.", "not_found": "In r²SCAN+rVV10 it distorted past our own limit of 0.40 Å rms. It ended 0.74 Å rms from that lattice's sites. That end lies at +292.3 meV per formula unit from the zinc blende phase."}, "zinc blende": {"search": "PET-MAD relaxed 51 starts, of which 51 kept this phase, and r²SCAN+rVV10 refined 2.", "r²SCAN+rVV10": {"a_A": 4.047, "volume_per_cation_site_A3": 16.57, "by_element": {"Be": {"coordination": 3.9, "bond_A": 1.674, "bader_charge_e": 1.76}, "Mg": {"coordination": 4.0, "bond_A": 1.919, "bader_charge_e": 1.72}, "O": {"coordination": 3.5, "bond_A": 1.714, "bader_charge_e": -1.75}}}, "r²SCAN": {"a_A": 4.054}, "PBEsol": {"a_A": 4.056}, "LDA": {"a_A": 4.013}, "gap_eV": {"r²SCAN+rVV10": 5.97, "r²SCAN": 5.99, "PBEsol": 5.07, "LDA": 5.33, "HSE06": 7.02}}}, "r²SCAN+rVV10_structure_of_the_wurtzite_start's_end": {"cell_A": [[8.693, 0.0, 0.0], [0.0, 10.038, 0.0], [0.0, 0.0, 9.125]], "fractional_positions": {"Be": "0.9994 0.0139 0.9877; 0.1722 0.2435 0.0060; 0.9965 0.1550 0.2446; 0.9906 0.0111 0.5005; 0.1451 0.2521 0.4915; 0.9916 0.1735 0.7452; 0.1483 0.4154 0.6783; 0.9876 0.6767 0.2596; 0.1422 0.9275 0.2613; 0.9799 0.4984 0.5010; 0.9914 0.6763 0.7429; 0.1569 0.9208 0.7482; 0.3344 0.1683 0.2660; 0.5157 0.4064 0.2601; 0.5204 0.2493 0.4966; 0.3449 0.4957 0.0155; 0.5052 0.7485 0.9960; 0.5219 0.9216 0.2609; 0.5201 0.7519 0.5079; 0.5050 0.9077 0.7434; 0.8320 0.2455 0.9875; 0.6739 0.1589 0.2603; 0.6806 0.9957 0.5030; 0.8327 0.2489 0.5034; 0.6763 0.1639 0.7396; 0.8277 0.4146 0.7453; 0.6550 0.4996 0.9937; 0.8391 0.9226 0.2594; 0.6816 0.5008 0.5092; 0.8278 0.7489 0.5080; 0.6742 0.6696 0.7455; 0.8412 0.9268 0.7415", "Mg": "0.1609 0.4093 0.2255; 0.0015 0.4892 0.9725; 0.1510 0.7581 0.0050; 0.1541 0.7584 0.4876; 0.3342 0.9975 0.0128; 0.5042 0.2586 0.0059; 0.3429 0.9985 0.4753; 0.3240 0.1627 0.7304; 0.5028 0.4162 0.7357; 0.3429 0.6817 0.2348; 0.3382 0.4956 0.4664; 0.3305 0.6691 0.7523; 0.6714 0.0013 0.9944; 0.8325 0.4087 0.2462; 0.8288 0.7570 0.9889; 0.6720 0.6675 0.2500", "O": "0.9952 0.0020 0.1834; 0.1656 0.2178 0.1914; 0.9885 0.1699 0.4323; 0.1333 0.4127 0.4480; 0.9989 0.0120 0.6824; 0.1371 0.2568 0.6736; 0.0007 0.1777 0.9325; 0.1941 0.4047 0.9951; 0.9912 0.5306 0.1864; 0.1461 0.7684 0.2205; 0.9721 0.6557 0.4422; 0.1377 0.9413 0.4323; 0.9921 0.4991 0.6915; 0.1429 0.7631 0.6999; 0.9949 0.6644 0.9126; 0.1485 0.9349 0.9289; 0.3457 0.0025 0.2305; 0.5064 0.2428 0.2163; 0.3295 0.1946 0.4464; 0.5359 0.4080 0.4456; 0.3338 0.9725 0.6909; 0.5223 0.2349 0.6738; 0.3218 0.1738 0.9409; 0.4950 0.4369 0.9440; 0.3606 0.4895 0.2216; 0.5162 0.7817 0.1718; 0.3584 0.6884 0.4505; 0.5366 0.9064 0.4393; 0.3064 0.4880 0.6815; 0.5235 0.7526 0.6868; 0.3412 0.6595 0.9775; 0.5012 0.8968 0.9218; 0.6744 0.0038 0.2072; 0.8347 0.2283 0.1760; 0.6763 0.1620 0.4411; 0.8308 0.4121 0.4572; 0.6739 0.9996 0.6874; 0.8326 0.2502 0.6848; 0.6801 0.1753 0.9189; 0.8087 0.4055 0.9299; 0.6512 0.4891 0.1748; 0.8484 0.7704 0.1997; 0.6725 0.6627 0.4588; 0.8385 0.9183 0.4451; 0.6875 0.5117 0.6870; 0.8329 0.7573 0.6907; 0.6513 0.6578 0.9328; 0.8556 0.9336 0.9186"}}, "run_times": ["one phase's search with PET-MAD, and its r²SCAN+rVV10 relaxations in our DFT code, 6 runs (96 atoms): 96 to 567 s each on 8 vCPUs (AMD EPYC, AMD EPYC 9755, Intel Xeon).", "r²SCAN+rVV10 single points in our DFT code, with a search for lower electronic states and Bader charges (96 atoms): 240 s on 8 vCPUs (AMD EPYC 9755).", "the phases, bands and saddle relaxed again in r²SCAN, in our DFT code, with steps from PET-MAD (96 atoms): 25 s on 8 vCPUs (AMD EPYC 9755).", "r²SCAN single points in our DFT code, with a search for lower electronic states (96 atoms): 13 s on 8 vCPUs (AMD EPYC 9755).", "the phases, bands and saddle relaxed again in PBEsol, in our DFT code, with steps from PET-MAD (96 atoms): 19 s on 8 vCPUs (AMD EPYC 9755).", "PBEsol single points in our DFT code, with a search for lower electronic states (96 atoms): 13 s on 8 vCPUs (AMD EPYC 9755).", "the phases, bands and saddle relaxed again in LDA, in our DFT code, with steps from PET-MAD (96 atoms): 34 s on 8 vCPUs (AMD EPYC 9755).", "LDA single points in our DFT code, with a search for lower electronic states (96 atoms): 12 s on 8 vCPUs (AMD EPYC 9755).", "HSE06 single points in our DFT code, with a search for lower electronic states (96 atoms): 10 s on one H100."]}